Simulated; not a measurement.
{"formula": "Mg2InSbN4", "space_group": "Pmn2_1", "property": "Seebeck coefficient against doping and temperature", "of": {"carriers": "electrons"}, "method": {"name": "Boltzmann equation at a constant relaxation time, on r²SCAN's bands with spin–orbit coupling", "program": "The DFT code and BoltzTraP2 26.3.1"}, "notes": ["BoltzTraP2 interpolated the bands from 130 k-points that symmetry leaves distinct, and misses further points near the edges by about 2 meV.", "Each mass is that of one parabolic band with as many electrons and the same conductivity or Seebeck coefficient.", "The values without an axis are for grains of all orientations side by side.", "While one sign of carrier conducts, the coefficient depends on how the relaxation time changes with energy, and not on its length. The second set of values has scattering in proportion to the density of states, which in doped crystals missed measurements by more, nearly always falling short, and sometimes had the wrong sign.", "The highest power factor is sought among the dopings of 10¹⁷ to 10²¹ per cm³ that give the coefficient the carriers' own sign, and leave the Fermi level within 0.5 eV of the gap.", "Doping only moves the Fermi level in the static crystal's bands, which is crude at 10²¹ per cm³. Phonon drag and polarons are left out, and whether the crystal can be so doped or so heated isn't calculated.", "The remaining notes are on the crystal's structure and ground state.", "The gap in r²SCAN is typically 20 to 30% too narrow, by our tests."], "caution": "Some of these results are doubtful; see the notes after them.", "structure": {"cell": {"a": 6.831, "b": 5.943, "c": 5.486}, "sites": [["Mg", "4b", 0.2492, 0.167, 0], ["In", "2a", 0, 0.3351, 0.4989], ["Sb", "2a", 0, 0.6701, 0.9952], ["N", "2a", 0, 0.349, 0.1022], ["N", "2a", 0, 0.6779, 0.632], ["N", "4b", 0.2355, 0.8337, 0.1177]], "relaxed_in": "r²SCAN", "starting_structure": "a calculated one from the Alexandria database"}, "values": {"net_doping_per_cm3": [1e+18, 1e+19, 1e+20, 1e+21], "seebeck_coefficient_microvolt_per_K": {"300 K": [-271, -106, -28, null], "600 K": [-362, -178, -57, null], "900 K": [-418, -228, -83, null]}, "seebeck_coefficient_with_scattering_by_density_of_states_microvolt_per_K": {"300 K": [-221, -69, -10, null], "600 K": [-307, -128, -23, null], "900 K": [-359, -171, -38, null]}, "seebeck_coefficient_by_axis_microvolt_per_K": {"a": {"300 K": [-271, -106, -29, null], "600 K": [-363, -178, -57, null], "900 K": [-419, -229, -84, null]}, "b": {"300 K": [-271, -106, -28, null], "600 K": [-362, -178, -56, null], "900 K": [-418, -228, -83, null]}, "c": {"300 K": [-271, -105, -28, null], "600 K": [-362, -177, -56, null], "900 K": [-418, -228, -83, null]}}, "conductivity_over_relaxation_time_1e18_per_ohm_m_s": {"300 K": [0.15, 1.5, 11, null], "600 K": [0.14, 1.4, 11, null], "900 K": [0.13, 1.3, 11, null]}, "conductivity_over_relaxation_time_by_axis_1e18_per_ohm_m_s": {"a": {"300 K": [0.17, 1.6, 12, null], "600 K": [0.15, 1.5, 12, null], "900 K": [0.14, 1.4, 12, null]}, "b": {"300 K": [0.14, 1.4, 10, null], "600 K": [0.13, 1.3, 10, null], "900 K": [0.12, 1.2, 9.9, null]}, "c": {"300 K": [0.15, 1.5, 11, null], "600 K": [0.14, 1.4, 11, null], "900 K": [0.13, 1.3, 11, null]}}, "undoped_seebeck_coefficient_microvolt_per_K": {"900 K": -737}, "undoped_seebeck_coefficient_with_scattering_by_density_of_states_microvolt_per_K": {"900 K": -815}, "undoped_seebeck_coefficient_by_axis_microvolt_per_K": {"a": {"900 K": -736}, "b": {"900 K": -768}, "c": {"900 K": -711}}, "undoped_conductivity_over_relaxation_time_1e18_per_ohm_m_s": {"900 K": 0.0007}, "undoped_conductivity_over_relaxation_time_by_axis_1e18_per_ohm_m_s": {"a": {"900 K": 0.00076}, "b": {"900 K": 0.00064}, "c": {"900 K": 0.00071}}, "undoped_carriers_of_each_sign_per_cm3": {"900 K": 4900000000000000.0}, "fermi_level_above_the_conduction_band_bottom_eV": {"300 K": [-0.01, 0.09, 0.37, null], "600 K": [-0.08, 0.06, 0.36, null], "900 K": [-0.18, 0.02, 0.35, null]}, "conductivity_mass_in_electron_masses": {"300 K": [0.18, 0.19, 0.25, null], "600 K": [0.2, 0.2, 0.26, null], "900 K": [0.21, 0.22, 0.26, null]}, "seebeck_mass_in_electron_masses": {"300 K": [0.17, 0.18, 0.2, null], "600 K": [0.18, 0.18, 0.21, null], "900 K": [0.19, 0.19, 0.21, null]}, "highest_power_factor_over_relaxation_time_1e10_W_per_m_K2_s": {"300 K": 1.7, "600 K": 4.6, "900 K": 8.2}, "doping_at_that_power_factor_per_cm3": {"300 K": 6e+18, "600 K": 2e+19, "900 K": 4e+19}, "seebeck_coefficient_at_that_power_factor_microvolt_per_K": {"300 K": -133, "600 K": -134, "900 K": -136}, "gap_of_these_bands_eV": 1.54}, "ground_state": {"method": "r²SCAN", "program": "dft", "energy_above_hull_meV_per_atom": 7, "magnetic_order": "none"}, "notes_on_the_results": {"notes": ["The bands have a gap of 1.54 eV, against a gap of 1.54 eV without spin–orbit coupling.", "Within 0.3 eV of their bottom, the conduction bands have minima at Γ (one valley).", "The undoped values hang on the gap, and the coefficient above all on the assumption that electrons and holes have the same relaxation time. At 900 K they hold only for a perfect crystal, since a real one's defects can outnumber so few carriers. At 900 K the coefficient can be tens of μV/K off, since the sums count no state over 18 kT from the Fermi level. At 300 and 600 K the gap is too wide for the sums to give them.", "A null Seebeck coefficient at one doping is where the Fermi level would lie over 0.5 eV beyond the gap, which wasn't calculated."], "on_the_method": {"known_error": "In our only tests with gaps over 1 eV in r²SCAN, on three oxides and TiCoSb, whose gaps reach 2.2 eV, it fell short of all 14 measured coefficients, typically by a third."}}, "run_times": {"this_property": ["r²SCAN+SOC single point with band energies, 4 runs (16 atoms, 48 k-points): from 15 s (bands at 4 k-points) to 40 s (bands at 72 k-points) on 16 vCPUs (AMD EPYC), summing to 1.8 min.", "BoltzTraP2, band interpolation and Boltzmann transport (16 atoms, 22 bands, 130 irreducible k-points): 11 s on 4 vCPUs (AMD EPYC).", "BoltzTraP2, band interpolation and search for valleys (16 atoms, 22 bands, 130 irreducible k-points): 7 s on 4 vCPUs (AMD EPYC).", "Together these used 31 vCPU-minutes."]}}